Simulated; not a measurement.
{"formula": "RbAgBrCl2", "space_group": "P4/mmm", "property": "relaxed structure and formation energy", "method": {"name": "r²SCAN+rVV10", "program": "dft"}, "notes": ["A learned potential took the relaxation's first steps, and DFT finished it. No distortion of lower symmetry was looked for, except any that an order of spins or orbitals brings, so the crystal may be unstable against one.", "The hull is built from a list of measured and predicted phases of these elements, in the same method. Most of those were relaxed by a learned potential and then loosely by DFT, which in a few left the potential's cell as it was.", "In our tests the cohesive energies of 22 transition metals missed by 0.4 eV per atom on average, and a compound carries its elements' errors in proportion.", "The states at the Fermi level are averaged over about 0.1 eV.", "The formation energy is relative to bcc Rb, fcc Ag, solid Br₂ and Cl₂ molecules.", "Our list of phases has no other structure of this formula, so none was compared."], "caution": "Some of these results are doubtful; see the notes after them.", "structure": {"cell": {"a": 5.075, "c": 5.282}, "sites": [["Rb", "1a", 0, 0, 0], ["Ag", "1d", 0.5, 0.5, 0.5], ["Br", "1c", 0.5, 0.5, 0], ["Cl", "2e", 0, 0.5, 0.5]], "relaxed_in": "r²SCAN+rVV10", "before_relaxation": {"source": "a calculated one, made by putting other elements into a structure from the Materials Project or the Crystallography Open Database and relaxing it with the learned potential PET-OMat", "space_group": "P4/mmm", "cell": {"a": 5.167, "c": 5.418}, "sites": [["Rb", "1a", 0, 0, 0], ["Ag", "1d", 0.5, 0.5, 0.5], ["Br", "1c", 0.5, 0.5, 0], ["Cl", "2e", 0, 0.5, 0.5]]}}, "values": {"formation_energy_eV_per_atom": -1.251, "energy_above_hull_meV_per_atom": 8, "cohesive_energy_eV_per_atom": 2.87, "band_gap_eV": 0.0, "states_at_fermi_level_per_eV_per_atom": 0.24, "unenhanced_sommerfeld_coefficient_mJ_per_K2_per_mol_of_atoms": 0.56, "density_g_per_cm3": 4.2, "volume_Å3_per_atom": 27.21, "magnetic_order": "none", "dimensions_of_bonding": 3, "is_polar": false, "nearest_neighbours_Å": {"Ag–Cl": 2.54, "Ag–Br": 2.64, "Rb–Br": 3.59}, "neighbours": {"Rb": "4 Br at 3.59 Å and 8 Cl at 3.66 Å [RbBr₄Cl₈ cuboctahedron]", "Ag": "4 Cl at 2.54 Å and 2 Br at 2.64 Å [AgCl₄Br₂ octahedron]", "Br": "2 Ag at 2.64 Å (180° apart) and 4 Rb at 3.59 Å", "Cl": "2 Ag at 2.54 Å (180° apart) and 4 Rb at 3.66 Å"}, "lowest_mixture_of_other_formulas": [{"formula": "RbAgCl3", "space_group": "Pm-3m", "share_of_atoms": 0.667, "formation_energy_eV_per_atom": -1.366, "structure_is_from": "the Materials Project"}, {"formula": "RbAgBr3", "space_group": "P4mm", "share_of_atoms": 0.333, "formation_energy_eV_per_atom": -1.043, "structure_is_from": "the Materials Project"}], "energy_above_that_mixture_meV_per_atom": 8}, "notes_on_the_results": {"notes": ["Through its 2 Br and 4 Cl, Ag shares corners with 6 Ag (Ag–Cl/Br–Ag 180°). That count leaves out Rb.", "No lower state came from starting with parallel or opposed spins.", "By the formula's charges, there are holes on its Ag or its anions, which r²SCAN+rVV10 may spread too far. So the real crystal may have moments or a gap, as most other salts with such holes do in our calculations."], "on_the_method": {"known_error": "On compounds with a large volume per atom in our tests, it missed measured formation enthalpies by 0.06 eV per atom and volumes by 1.7% on average. Its competing phases and elements may have used any of our builds. Put on one zero, their energies agreed within 0.13 meV per atom in nine of ten, but about one magnetic run in fifty ended in another state."}}, "run_times": {"relaxation_and_ground_state": ["r²SCAN+rVV10 single point, 14 runs: from 7 s (5 atoms, 128 k-points, spin-polarised, light settings) to 16 s (10 atoms, 64 k-points, spin-polarised, light settings) on 4 vCPUs (Intel Xeon), summing to 2.8 min.", "r²SCAN+rVV10 relaxation (5 atoms, 250 k-points, 4 steps): 19 s on 4 vCPUs (Intel Xeon).", "r²SCAN+rVV10 single point with band energies (5 atoms, 320 k-points, bands at 168 k-points): 11 s on 4 vCPUs (Intel Xeon).", "Together these used 13 vCPU-minutes."]}}